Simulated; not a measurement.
{"formula": "AgInCr4Se8", "space_group": "F-43m", "property": "surface energy and band edges", "of": {"face": "(1 1 0)", "terminations": ["2 Se, with Cr at 0.15 Å beneath it as cut", "AgInCr2Se4, with 2 Se at 1.70 Å beneath it as cut"]}, "method": {"name": "r²SCAN on a slab", "program": "dft"}, "notes": ["The cut breaks 9.7 Cr–Se (2.51 to 2.60 Å), 1.2 Ag–Se (2.59 Å) and 1.2 In–Se (2.60 Å) bonds per nm², for the two new faces together.", "The slab's two sides differ, so its energy and stress are their means, and any pair of numbers is in the order of the terminations.", "The slab is bare and stoichiometric. A learned potential (PET-OMat) chose its cut.", "The remaining notes are on the crystal's structure and ground state.", "r²SCAN can choose the wrong magnetic order, or give one to a crystal that really has none."], "caution": "Some of these results are doubtful; see the notes after them.", "values": {"mean_surface_energy_J_per_m2": null, "ionisation_energy_eV": null, "electron_affinity_eV": null}, "structure": {"cell": {"a": 10.78}, "sites": [["Ag", "4a", 0, 0, 0], ["In", "4c", 0.25, 0.25, 0.25], ["Cr", "16e", 0.6292, 0.6292, 0.6292], ["Se", "16e", 0.389, 0.389, 0.389], ["Se", "16e", 0.8613, 0.8613, 0.8613]], "relaxed_in": "r²SCAN", "starting_structure": "a calculated one from the Materials Project", "slab": {"atoms": 70, "thickness_A": 19.1, "surface_cell": {"a": 7.62, "b": 10.78, "gamma": 90.0}}}, "ground_state": {"method": "r²SCAN", "program": "dft", "energy_above_hull_meV_per_atom": 0, "magnetic_order": "ferromagnetic"}, "notes_on_the_results": {"notes": ["As cut, the slab has an electric field inside, from a polar cut or from charge that passes between its sides, and it wasn't relaxed. Another termination of this face needn't have one. Such a field tilts a slab's levels, and makes its energy depend on its thickness. So its figures are unreliable, and none is given as a value.", "The remaining notes are on the crystal's structure and ground state.", "The gap depends on the magnetic order: on the k-points of the final runs in r²SCAN, an order with opposed spins at +6.9 meV per Cr has a gap about 0.5 eV wider than the given order's.", "Without a U, the gap in r²SCAN of a compound with moments on an open d shell can be several times too narrow."], "on_the_method": {"known_error": "None applies, since it gives no value."}}, "run_times": {"this_property": ["The learned potential PET-OMat, first guess at the structure, which DFT may not use (14 atoms): 13 s on 4 vCPUs (AMD EPYC).", "The learned potential PET-OMat, screening and relaxations of candidate slabs, 4 runs (at most 96 atoms): from 92 s (1 face) to 2.2 min (7 faces) on 16 vCPUs, summing to 7.4 min.", "r²SCAN single point, 29 runs (spin-polarised): from 39 s (42 atoms, 16 k-points, cell with vacuum) to 40 min (84 atoms, 40 k-points, cell with vacuum) on 16 vCPUs, summing to 3.2 h.", "r²SCAN single point, 8 runs (spin-polarised): from 2.4 min (14 atoms, 176 k-points) to 29 min (14 atoms, 704 k-points) on 4 vCPUs, summing to 59 min.", "r²SCAN single point (56 atoms, 8 k-points, spin-polarised, cell with vacuum): 6 s on one H100 GPU.", "r²SCAN relaxation in a fixed cell (56 atoms, 6 k-points, spin-polarised, cell with vacuum, 5 steps): 7 s on one H100 GPU.", "r²SCAN relaxation in a fixed cell, 10 runs (spin-polarised, cell with vacuum): from 94 s (42 atoms, 9 k-points, 6 steps) to 11 min (70 atoms, 20 k-points, 5 steps) on 16 vCPUs, summing to 49 min.", "r²SCAN single point with band energies, 2 runs (bands at 14 k-points, spin-polarised, cell with vacuum): 15 min (70 atoms, 48 k-points) and 18 min (84 atoms, 8 k-points) on 16 vCPUs (Intel Xeon).", "r²SCAN single point with band energies, 2 runs (14 atoms, bands at 1 k-point, spin-polarised): 29 s (3×3×3 k-mesh) and 42 s (4×4×4 k-mesh) on 4 vCPUs (Intel Xeon).", "HSE06 single point with band energies, 2 runs (14 atoms, 3×3×3 k-mesh, bands at 2 k-points, spin-polarised): 40 to 45 s each on 16 vCPUs (AMD EPYC).", "PBEsol+U single point, 6 runs (14 atoms, 2×2×2 k-mesh, spin-polarised): 5 to 21 s each on 4 vCPUs, summing to 69 s.", "PBEsol+U search for the lowest filling of the orbitals (14 atoms, 2×2×2 k-mesh, spin-polarised, light settings): 5 s on 4 vCPUs (AMD EPYC 9R45).", "HSE06 single point, 4 runs (6 k-points, spin-polarised, cell with vacuum): from 8.5 min to 18 min (both of those: 42 atoms) on 16 vCPUs, summing to 57 min.", "Together these used 95 vCPU-hours and 13 s of an H100.", "These runs were for 9 cuts of its faces together."]}}